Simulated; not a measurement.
{"fragment": "CH3CH2CH2C", "formula": "C4H7", "face": "CoSi₂(110)", "about": "Part of a network of reactions for the thermal atomic layer deposition of CoSi2 on itself. The slab was cut from the crystal at rev-vdW-DF2's lattice (a = 5.349 Å), and is 7.6 Å thick, with its lowest 60% of atoms held and Co and Si outermost. In rev-vdW-DF2 its surface energy is 16% above that of the lowest face that was tried, (111), at chemical potentials midway between those of the film's equilibria with its two neighbouring solids. In rev-vdW-DF2's tests of this slab with Cl, CO and an adatom, a finer k-mesh than the energies' moved an energy of adsorption by up to 0.03 eV (1.8%), a wider cell (where the site was the same) by 0.02 eV (1.3%), and more held layers by 0.03 eV (1.8%), where the percentages are of those energies' mean size.", "method": "Plane-wave PAW DFT. rev-vdW-DF2 made the structures and vibrations, from starts that learned potentials proposed, and r²SCAN+rVV10, optB88-vdW and RPBE are single points on those structures. optB88-vdW is close kin to rev-vdW-DF2, so their agreement shows little, and RPBE has no dispersion, so it binds large fragments too weakly. A star marks what is adsorbed. Each fragment is alone in its cell on a clean face, where a film that grows is crowded and rough. Energies are electronic, with no zero-point energy unless they say so. The slab is Co30Si60, with its lowest 54 atoms held, in a cell of 1.21 nm² by 25 Å, with a dipole correction. Its k-mesh is 2×2 shifted for structures and 3×3 shifted for energies, which are extrapolated from a Gaussian smearing of 0.2 eV. Each energy had a search for lower electronic states. rev-vdW-DF2's also tested for a magnet, and the other methods have spin only where it found one. Free molecules and solids were relaxed in rev-vdW-DF2 too, in cells and meshes of their own, and each method has one cutoff for them and the slab. Atoms count as bonded within 1.22 times the sum of their covalent radii plus 0.1 Å, and hollows of different stacking aren't told apart. Wavenumbers are with the slab held still, so by the reduced mass the stretch of a bond to one of its atoms is too low, by up to about half where that atom is much the lighter.", "search": "The learned potential PET-MAD relaxed 112 starts, which were made by docking it at random sites. It then tried 64 changes to the lowest. Another learned potential relaxed 144 more starts. DFT relaxed 5 of the proposed structures.", "known_errors": ["Against 9 binding energies of H, O and small molecules on Ru, Rh and Ir, derived from measurements, the mean absolute error was 0.33 eV (29% of the mean size) in rev-vdW-DF2, 0.49 (43%) in r²SCAN+rVV10, 0.33 (29%) in optB88-vdW and 0.29 (25%) in RPBE. In rev-vdW-DF2, all of them were too strong. RPBE's error is mostly that of NH₃ and two alkanes, which it binds too weakly or not at all. In rev-vdW-DF2, 7 differences between them of over 0.2 eV (0.61 on average) were 25% off, and 100% had the right sign. So rev-vdW-DF2 missed our pass mark (0.2 eV and 25%, with differences under 50% off and 85% right in sign). Trends between faces are barely tested. No measured case had a halogen, a precursor or a large ligand, or was on Mo or a compound.", "A random 75 early fragments were searched again, about three times as hard and from another seed. In rev-vdW-DF2 that found a state over 0.1 eV lower (3% of a mean formation energy) in 6 of them, by at most 0.8 eV. The larger ones among them had had about 50 to 65 starts on PET-MAD, where later ones have 112."], "first_starts_that_became_something_else_on_PET-MAD": {"CH3CH2CHC* + H*": 2, "CH3CH2CHCH*": 2}, "formation_energy_eV": {"reaction": "4 CH4(g) → CH3CH2CH2C* + 4.5 H2(g)", "rev-vdW-DF2": 2.73, "r²SCAN+rVV10": 2.91, "optB88-vdW": 2.72, "RPBE": 3.79, "range": "1.07 eV, 35% of their mean size (0.19 eV without RPBE)", "signs": "agree"}, "in_rev-vdW-DF2": {"bonded": "C to 2 Co and 2 Si", "bonds_to_the_slab_Å": {"C1–Si(s)": [1.88, 1.88], "C1–Co(s)": [2.09, 2.1]}, "own_bonds_Å": {"C1–C2": 1.53, "C2–C5": 1.53, "C5–C8": 1.53}, "bader_charge_e": -1.52, "bader_charges_e": {"C1": -1.62, "C2": 0.06, "C5": 0.05, "C8": 0.03}, "work_function_eV": {"clean": 5.09, "with_it": 4.69}, "d_band_centre_of_the_bonded_atoms_when_clean_eV": -1.17, "largest_move_of_a_slab_atom_Å": 0.27, "wavenumbers_cm-1": "31 53 87 168 203 239 250 397 524 619 725 852 871 1013 1047 1074 1077 1217 1252 1277 1319 1365 1411 1429 1448 1452 2898 2908 2925 2940 2947 3001 3014", "poses_and_their_eV_above_it_on_the_structures_mesh": [["C to 2 Co and 2 Si", 0.0], ["C to 2 Co and 2 Si", 0.02]], "structure_Å": "C1 0.00 0.00 1.03; C2 0.00 -0.03 2.56; H3 -1.00 -0.34 2.91; H4 0.71 -0.80 2.91; C5 0.37 1.31 3.20; H6 -0.34 2.09 2.84; H7 1.37 1.62 2.85; C8 0.34 1.25 4.73; H9 1.06 0.50 5.10; H10 0.60 2.22 5.17; H11 -0.66 0.97 5.09; Co(s) 0.61 -1.72 0.01; Co(s) -0.62 1.73 0.01; Si(s) 1.50 0.53 0.04; Si(s) -1.51 -0.53 0.03"}, "run_times": ["a search for a fragment's poses with the learned potential PET-MAD (101 atoms): 1,384 s on 16 vCPUs (Intel Xeon).", "relaxations with a learned potential, and not DFT (101 atoms): 27 s on one shared H100.", "rev-vdW-DF2 relaxation of a slab, 6 runs (90 to 101 atoms): 25 to 356 s each on 16 vCPUs (AMD EPYC, Intel Xeon).", "rev-vdW-DF2 single point on a slab, with a search for lower electronic states, 3 runs (90 to 101 atoms): 59 to 492 s each on 16 vCPUs (AMD EPYC, Intel Xeon).", "r²SCAN+rVV10 single point on a slab, with a search for lower electronic states, 2 runs (90 to 101 atoms): 132 to 365 s each on 16 vCPUs (AMD EPYC, Intel Xeon).", "optB88-vdW single point on a slab, with a search for lower electronic states, 2 runs (90 to 101 atoms): 80 to 154 s each on 16 vCPUs (Intel Xeon).", "RPBE single point on a slab, with a search for lower electronic states, 2 runs (90 to 101 atoms): 38 to 75 s each on 16 vCPUs (AMD EPYC, Intel Xeon).", "rev-vdW-DF2 force constants of an adsorbate by finite differences in the DFT code, 2 runs (101 atoms): 950 to 1,997 s each on 16 vCPUs (Intel Xeon)."]}